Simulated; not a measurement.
{"step": "NH* → H* + N*", "covered_by": "NH*, 10 in the cell, or 9.1 a nm²", "face": "Ir(211)", "about": "Part of a network of reactions for the thermal atomic layer deposition of Ir on itself. The slab was cut from the crystal at rev-vdW-DF2's lattice (a = 3.859 Å), and is 8.5 Å thick, with its lowest 50% of atoms held. It has (111) terraces three atoms wide, between (100) steps. In rev-vdW-DF2's tests of this slab with Cl, CO and an adatom, a finer k-mesh than the energies' moved an energy of adsorption by up to 0.008 eV (0.4%), a wider cell (where the site was the same) by 0.009 eV (0.5%), and more held layers by 0.02 eV (1.2%), where the percentages are of those energies' mean size.", "method": "Plane-wave PAW DFT in our DFT code. rev-vdW-DF2 made the structures and vibrations, from starts that learned potentials proposed, and r²SCAN+rVV10, optB88-vdW and RPBE are single points on those structures. optB88-vdW is close kin to rev-vdW-DF2, so their agreement shows little. RPBE has no dispersion, so it binds large fragments too weakly, to the slab and to each other. A star marks what is adsorbed. Energies are electronic, with no zero-point energy unless they say so. PET-MAD ran with D3 dispersion. The slab is Ir72, with its lowest 36 atoms held, in a cell of 1.09 nm² by 25 Å, with a dipole correction. Its k-mesh is 2×2 shifted for structures and 3×3 shifted for energies, which are extrapolated from a Gaussian smearing of 0.2 eV. Each energy had a search for lower electronic states. rev-vdW-DF2's also tested for a magnet, and the other methods have spin only where it found one. In a bond or a structure the slab's atoms are marked (s) and the layer's (l), and z is from the slab's highest atom under the layer alone. Atoms count as bonded within 1.22 times the sum of their covalent radii plus 0.1 Å, and hollows of different stacking aren't told apart. Wavenumbers are with the slab held still, so by the reduced mass the stretch of a bond to one of its atoms is too low, by up to about half where that atom is much the lighter. The layer is held still too, so the stretch of a heavy atom's bond to one of its light atoms can be several times too low. The layer's copies are spectators, and whatever the equation names is added to them. Every structure has that same count, which stay whole on the slab but are arranged anew, and its energy is taken against the layer alone, as its own search arranged it, which needn't be the lowest way. What is added can squeeze the spectators into the rest of a small cell, which can cost more than on a wide face at this coverage. Only a metal atom that is added, bare or in a complex, may bond to spectators, and not if one of its ligands is their like. Any other bond to one counts as another species, and so as another step. Whether such a layer would form, or last at a process's temperature, isn't tested here. Each reactant and product is at its lowest found, in a cell of its own with the whole layer.", "the_layer_alone_in_rev-vdW-DF2": {"copies_by_their_bonds": {"N to 3 Ir": 5, "N to 2 Ir": 5}}, "search": "The learned potential PET-MAD began 18 scans and 40 guesses with the bonds half made, tried tops in 112 further arrangements of the spectators, and refined the lowest. DFT tried 3 of its lowest paths, and a lower one may exist. Moves between sites, of the spectators too, are taken to be faster than the step.", "known_errors": ["Against 15 barriers of small molecules on Ru, Rh, Ir and NiAl, derived from measurements (three are those of functionals that match molecular beams, one of them RPBE), the mean absolute error was 0.41 eV (46% of the mean size) in rev-vdW-DF2, 0.50 (55%) in r²SCAN+rVV10, 0.35 (39%) in optB88-vdW and 0.16 (18%) in RPBE. On average rev-vdW-DF2 put the 7 from the gas 0.56 eV (77%) too low, the 5 splittings on the surface 0.29 eV (31%) too low and the 3 recombinations 0.28 eV (22%) too high. In rev-vdW-DF2, 29 differences between them of over 0.2 eV (0.87 on average) were 58% off, and 86% had the right sign. So rev-vdW-DF2 missed our pass mark (0.2 eV and 25%, with differences under 50% off and 85% right in sign). RPBE met it. Trends between faces are barely tested. No measured case had a halogen, a precursor or a large ligand, or was on Mo or a silicide.", "That check is of clean faces. Among spectators only two values were checked, water's binding among O on Ru and CO's barrier to burning among O on Rh (with 0.44 of a layer, against the measured 0.5), and the mean absolute error was 0.18 eV (20% of the mean size) in rev-vdW-DF2, 0.33 (37%) in r²SCAN+rVV10, 0.18 (21%) in optB88-vdW and 0.27 (30%) in RPBE. These are too few for a pass.", "A lower arrangement may exist. A fragment that is no step's reactant has seldom had such a start.", "Of 161 random states and tops on covered faces, a search twice as long from another seed found one lower by over 0.1 eV for 29 (18%), by 1.12 eV at most, and only a higher one for 25. It found one for 1 of the 2 that had none.", "In 14 random cases with no spin in the narrower cells, VASP's r²SCAN+rVV10 gave the saddles' heights over their two ends within 0.008 eV of this program's on average (1.0% of their mean size), and 0.04 eV at worst."], "outcome": "The top is a saddle that was converged on DFT's forces, with a negative curvature along its mode. DFT relaxations from its two sides gave the structures before and after it. Those could stop at 0.05 eV/Å, so either may be a shelf and no true minimum.", "top_above_the_reactants_eV": {"covered": {"rev-vdW-DF2": 1.18, "r²SCAN+rVV10": 1.25, "optB88-vdW": 1.21, "RPBE": 1.31, "range": "0.13 eV, 11% of their mean size (0.07 eV without RPBE)"}, "clean": {"rev-vdW-DF2": 1.17, "r²SCAN+rVV10": 1.15, "optB88-vdW": 1.23, "RPBE": 1.27}}, "top_above_the_products_eV": {"covered": {"rev-vdW-DF2": 0.81, "r²SCAN+rVV10": 0.94, "optB88-vdW": 0.81, "RPBE": 0.89, "range": "0.13 eV, 15% of their mean size (0.13 eV without RPBE)"}, "clean": {"rev-vdW-DF2": 1.31, "r²SCAN+rVV10": 1.39, "optB88-vdW": 1.34, "RPBE": 1.4}}, "reaction_energy_eV": {"covered": {"rev-vdW-DF2": 0.37, "r²SCAN+rVV10": 0.31, "optB88-vdW": 0.4, "RPBE": 0.43, "range": "0.12 eV, 32% of their mean size (0.09 eV without RPBE)", "signs": "agree"}, "clean": {"rev-vdW-DF2": -0.14, "r²SCAN+rVV10": -0.24, "optB88-vdW": -0.11, "RPBE": -0.13}}, "rise_of_the_top_from_the_clean_face_eV": {"rev-vdW-DF2": 1.24, "r²SCAN+rVV10": 1.33, "optB88-vdW": 1.19, "RPBE": 1.37, "range": "0.18 eV, 14% of their mean size (0.14 eV without RPBE)", "signs": "agree"}, "rates": {"about": "By transition-state theory, at kT/h over the highest in free energy of the top and the two sides, with no tunnelling, diffusion or count of equivalent paths. Where two fragments meet, a constant is per site, and is to be multiplied by both coverages. The adsorbate's atoms vibrate harmonically on a rigid slab, with imaginary modes and those under 50 cm⁻¹ raised to that, which understates the entropy of what is loosely bound. They leave out the layer's own vibrations and the entropy of its arrangements.", "°C": [200, 300, 400], "forward": {"rev-vdW-DF2_zero_point_change_to_the_top_eV": -0.21, "rev-vdW-DF2_prefactor_over_the_top_at_300_°C_per_s": "1.6e+13", "log10_rate_constant_per_s": {"rev-vdW-DF2": [2.7, 4.6, 6.0], "r²SCAN+rVV10": [2.0, 4.0, 5.5], "optB88-vdW": [2.5, 4.4, 5.8], "RPBE": [1.3, 3.5, 5.0], "range": [1.4, 1.1, 1.0], "range_without_RPBE": [0.7, 0.6, 0.5]}}, "backward": {"rev-vdW-DF2_zero_point_change_to_the_top_eV": -0.08, "rev-vdW-DF2_prefactor_over_the_top_at_300_°C_per_s": "1.2e+13", "log10_rate_constant_per_s": {"rev-vdW-DF2": [5.2, 6.6, 7.7], "r²SCAN+rVV10": [3.9, 5.5, 6.7], "optB88-vdW": [5.2, 6.6, 7.6], "RPBE": [4.4, 6.0, 7.1], "range": [1.3, 1.1, 1.0], "range_without_RPBE": [1.3, 1.1, 1.0]}}}, "in_rev-vdW-DF2": {"apart": {"NH*": "N to 3 Ir", "H*": "H to 2 Ir", "N*": "N to 3 Ir"}, "along_the_path": {"before": {"eV_against_the_top_on_the_structures_mesh": -0.92, "parting_N1–H2_Å": 1.04, "bonded": "N to 2 Ir"}, "top": {"eV_against_the_top_on_the_structures_mesh": 0.0, "parting_N1–H2_Å": 1.51, "bonded": "N to 2 Ir; H to 1 Ir"}, "after": {"eV_against_the_top_on_the_structures_mesh": -0.44, "parting_N1–H2_Å": 3.01, "bonded": "N to 2 Ir; H to 1 Ir"}}, "at_the_top": {"bonds_to_the_slab_Å": {"N1–Ir(s)": [1.9, 1.98], "H2–Ir(s)": [1.81]}, "bader_charge_e": -0.56, "bader_charges_e": {"N1": -0.71, "H2": 0.15}, "work_function_eV": {"the_layer_alone": 3.67, "with_it": 3.89}, "wavenumbers_cm-1": "1126i 271 444 630 841 857", "to_the_nearest_spectators_Å": ["H2–N(l) 2.46", "N1–N(l) 2.95", "N1–N(l) 2.99"], "structure_Å": "N1 0.00 0.00 0.79; H2 0.79 1.19 0.30; Ir(s) -1.75 -0.09 0.05; Ir(s) 0.32 -1.76 -0.06; Ir(s) 1.78 2.30 -0.73; N(l) 3.16 1.78 0.61; N(l) -2.68 1.13 1.28; N(l) 1.23 -2.65 1.42"}}, "run_times": ["a search for a fragment's layers with the learned potential PET-MAD (120 atoms): 3,368 s on 16 vCPUs (AMD EPYC).", "anneals by molecular dynamics, and relaxations with a learned potential, and not DFT (92 atoms): 101 s on one shared H100.", "relaxations with a learned potential, and not DFT (92 atoms): 2 s on one shared H100.", "rev-vdW-DF2 relaxation of a slab in our DFT code, 5 runs (92 atoms): 98 to 181 s each on 16 vCPUs (AMD EPYC).", "rev-vdW-DF2 single point on a slab in our DFT code, with a search for lower electronic states, 3 runs (92 to 94 atoms): 28 to 319 s each on 16 vCPUs (AMD EPYC).", "a search for a fragment's poses with the learned potential PET-MAD (74 atoms): 125 s on 16 vCPUs (AMD EPYC).", "a search for a step's saddles with the learned potential PET-MAD, 2 runs (74 to 94 atoms): 364 to 1,266 s each on 16 vCPUs (AMD EPYC).", "a search for a fragment's poses among spectators with the learned potential PET-MAD (94 atoms): 311 s on 16 vCPUs (AMD EPYC).", "rev-vdW-DF2 search for a saddle and its ends in our DFT code, with the learned potential PET-MAD choosing the steps (94 atoms): 1,569 s on 16 vCPUs (AMD EPYC).", "r²SCAN+rVV10 single point on a slab in our DFT code, with a search for lower electronic states, 2 runs (92 to 94 atoms): 152 to 278 s each on 16 vCPUs (AMD EPYC).", "optB88-vdW single point on a slab in our DFT code, with a search for lower electronic states, 2 runs (92 to 94 atoms): 80 to 163 s each on 16 vCPUs (AMD EPYC, Intel Xeon).", "RPBE single point on a slab in our DFT code, with a search for lower electronic states, 2 runs (92 to 94 atoms): 33 to 54 s each on 16 vCPUs (AMD EPYC).", "rev-vdW-DF2 force constants of an adsorbate by finite differences in our DFT code (94 atoms): 707 s on 16 vCPUs (Intel Xeon)."]}